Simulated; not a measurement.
{"formula": "Ca5Zn6", "space_group": "Cmmm", "property": "optical response and colour of a metal", "method": {"name": "r²SCAN", "program": "dft", "known_error": "In our tests on 21 metals, its reflectance near 633 nm missed the measured one by 4 percentage points in the median, but by 19 to 28 in copper, TiN and AuAl₂, and in an earlier test by 38 in VN."}, "notes": ["The spectrum is that of independent particles, without local fields or spin–orbit coupling. The free electrons' damping isn't calculated, but taken as 0.1 eV. The transitions between bands are smeared by 0.1 eV, and their lifetimes, which would smooth peaks and dips, are left out.", "A reflectance is a flat surface's at normal incidence, and the colour is that of its mirror reflection in daylight. They and ε are means over polarisations. The film is free-standing and has that mean ε, and the sunlight is AM1.5G. The sphere is far smaller than the wavelength, and a value for a range is a mean over photon energy.", "The lowest plasmon is taken as the first energy at which ε₁ rises through zero with an ε₂ under 2, or under 5 if that zero is sharp. The strongest peak of energy loss can lie far higher. Over 8 eV ε₁ often grazes zero, so the plasmon can be many eV wide, and another zero could have counted. Its energy hasn't been tested against measurement."], "structure": {"cell": {"a": 4.422, "b": 30.503, "c": 4.069}, "sites": [["Ca", "2a", 0, 0, 0], ["Ca", "4i", 0, 0.3838, 0], ["Ca", "4j", 0, 0.1947, 0.5], ["Zn", "4i", 0, 0.2727, 0], ["Zn", "4j", 0, 0.084, 0.5], ["Zn", "4j", 0, 0.4592, 0.5]], "relaxed_in": "r²SCAN", "starting_structure": "a calculated one from the Alexandria database"}, "values": {"unscreened_plasma_energy_of_free_electrons_eV": 4.5, "least_unscreened_plasma_energy_over_polarisations_eV": 3.13, "polarisation_of_plasmon_and_onset": "along a", "lowest_plasmon_eV": 10.93, "interband_onset_eV": null, "reflectance_percent": {"450 nm": 67, "550 nm": 70, "633 nm": 76, "650 nm": 77}, "permittivity_at_633_nm": {"ε1": -13, "ε2": 7.9}, "interband_ε2": {"0.5 eV": 72, "0.75 eV": 41, "1 eV": 26, "1.25 eV": 20, "1.5 eV": 15, "2 eV": 7.2, "3 eV": 3.2, "5 eV": 3.9}, "plasmonic_quality_−ε1/ε2_at_633_nm": 1.6, "colour_CIELAB": {"L*": 88, "a*": 1, "b*": 3, "C*": 3}, "sunlight_absorbed_by_an_opaque_piece_percent": 25, "daylight_through_a_10_nm_film_percent": 44, "width_of_hyperbolic_range_eV": 0.0, "absorption_of_a_small_sphere_in_water_um2_per_um3": {"400 to 700 nm": 40, "700 to 1350 nm": 4.1}, "mean_interband_ε2_from_800_to_2500_nm": 31}, "ground_state": {"method": "r²SCAN", "program": "dft", "energy_above_hull_meV_per_atom": 13, "magnetic_order": "none"}, "notes_on_the_results": {"notes": ["The free electrons' plasma energy is 4.50 eV (5.5 along a, 3.1 along b and 4.6 along c). The plasmon is given for light polarised along a, where the crystal conducts best. That polarisation's ε₁ first rises through zero at 4.09 eV, but with an ε₂ of 3.2 that is too damped to count as a plasmon. With such a loss a zero counts only if its width is under a fifth of its energy, and this one's width is 1.90 eV. The lowest zero that is sharp, or has little loss, is the plasmon at 10.93 eV.", "Up to 8 eV, the mean ε₂ of the transitions between bands has a local peak of 4.3 at 5.6 eV. For light polarised along a, the ε₂ of the transitions between bands is already over 1 at 0.3 eV, the lowest energy that is looked at, so no onset is given. A clear window, in which it stays under 1 just above the plasmon, is looked for only where the plasmon lies under 5 eV.", "At 633 nm, by axis, ε is −15 + 5.9i along a, −16 + 11i along b and −8.1 + 6.2i along c. Depending on the polarisation, it reflects 83% along a, 77% along b and 69% along c, a contrast of 14 points.", "Between 0.5 and 5 eV, a small sphere of it in water absorbs with its most prominent peak at 3.14 eV, where its cross-section for each volume is 120 μm² per μm³ and ε is −3.2 + 1.9i for the polarisation that absorbs most. The sphere's plasmon needs ε₁ near −3.5 and a small ε₂.", "From 4.51 eV to 5.86 eV, ε₁ is negative for one polarisation and positive for another, and that is the widest of several such stretches. But to count as hyperbolic it has to be larger in size than ε₂ in both, and no such range is 0.05 eV wide. Within that stretch it comes nearest at 5.48 eV, where ε is −1.1 + 4.3i along a, −0.41 + 4.5i along b and 0.71 + 3.7i along c."]}, "run_times": {"this_property": ["r²SCAN single point with independent-particle optics (11 atoms, 224 k-points, 102 empty bands): 59 min on 4 vCPUs (AMD EPYC)."]}}